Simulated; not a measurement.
{"material": "amorphous SiO₂/largely crystalline HfO₂ with an oxide layer of 75% Li and 25% Th", "family": "dipole layers between amorphous silica and largely crystalline hafnia", "design": {"dopant": "Th", "codopant": "Li", "share": 75}, "added_cations_1e14_per_cm2": {"Li": 5.44, "Th": 1.81}, "method": "Learned potentials made this structure. NEP89 quenched the two films, and PET-MAD relaxed them, and then, with every mass set to 25 u, melted the middle of the stack at 5000 K, held it at 3200 K for 4.5 ps, cooled it to 1400 K in 9 ps and then to 100 K, and relaxed it. r²SCAN at 500 eV (PAW, Γ point, dipole correction) then relaxed it for up to 12 steps, towards 0.12 eV/Å. Atoms tagged 0 stayed where the potentials put them, and those tagged 2 moved as one body. The undoped stacks' and crystalline oxides' values were calculated beforehand in the DFT code, with the same PAW files. A threshold shift is the vacuum step of a blank, which is the same stack with a layer of HfO₂, less this stack's.", "check_against_measurements": "This method missed its check: for six elements, differences between mean shifts were 0.32 V off, where 0.25 was allowed and predicting no change gives 0.44. That supports a large change's direction, and not its size. The other quantities are unchecked. No measured shift was compared for Li. No measured shift was compared for Th.", "limits": "There is no silicon channel, gate metal or fixed charge, and the layer was put at the interface by hand. The potentials have no explicit long-range electrostatics. PET-MAD's energies favour large dipoles more than r²SCAN's do, so it probably exaggerates differences between layers. The slab's free faces can set its gap. The melt's height is fixed by an assumed volume for each oxide, which the added thickness mostly repeats.", "note": "This is one small glass. Its step scatters from glass to glass by 0.6 to 1.2 V, depending on the layer, so only the mean of many is a prediction. A state's shares are as the DFT code divides it among the atoms, and another division would give other shares.", "zero_of_the_shifts": "The blank only adds HfO₂ to HfO₂, which should shift nothing, yet its vacuum step lies 0.26 ± 0.05 V from that of the stack with no layer, for an unknown cause. So the zero of these shifts is unsure by about that much, and those from the blank were mostly more negative than the measured ones.", "threshold_shift_of_all_cells_V": {"mean": -0.895, "standard_error": 0.072, "cells": 128, "mean_from_the_stack_with_no_layer": -0.631}, "r2SCAN": {"vacuum_step_hafnia_less_silica_eV": -0.53, "slab_gap_eV": 4.157, "highest_filled_state_shares": {"Si": 0.05, "O": 0.92, "Hf": 0.01, "Li": 0.02, "Th": 0.0}, "lowest_empty_state_shares": {"Si": 0.0, "O": 0.39, "Hf": 0.61, "Li": 0.0, "Th": 0.0}, "threshold_shift_V": -1.254, "largest_force_left_eV_per_angstrom": 0.097, "dopants": {"Li": {"effective_coordination_number": 2.87, "oxygen_bond_angstrom": 1.9, "share_of_its_oxygens_on_Si": 0.94, "share_of_its_oxygens_on_Hf": 0.25}, "Th": {"effective_coordination_number": 5.78, "oxygen_bond_angstrom": 2.341, "share_of_its_oxygens_on_Si": 0.38, "share_of_its_oxygens_on_Hf": 0.69}}, "Si_O_Si_bridges": 43, "oxygens_on_one_Si": 11, "O_O_bonds": 0}, "structure_from_the_learned_potentials": {"cell_angstrom": [10.5, 10.5, 28.0], "elements": "Si Si Si O O Si O Si O O O O O Si O Si O Si O O O Si O O Si O O O O O Si Si Si O Si Si O Si O O O O Si O Si O O O O O Si Si O O O Si Si O O O Si O O Si O O O O O O O O O O Hf O Hf Hf Hf O O Hf O O O O O O Hf Hf O Hf Hf O O Hf Hf O O Hf Hf Hf O O O Hf O Hf O Hf Hf O O O O O Hf O O Hf O O O O O O O O O O Hf O O O O O Hf O O Hf O O O Hf O O Li Th O O O O Li Li O Th Li Li Li", "tags": "011111111000010101011101111100100011001111100111110000000001000010010111211122221121122112212122121221212111221211121122111121211211222121222221111111111111111", "positions_angstrom": [[6.223, 4.49, 6.514], [6.496, 4.643, 9.549], [8.512, 2.564, 10.838], [4.479, 2.879, 12.114], [1.948, 9.631, 11.158], [1.655, 5.589, 10.506], [0.887, 5.076, 9.197], [0.003, 6.899, 12.519], [0.701, 5.56, 11.824], [4.187, 0.811, 5.863], [7.568, 8.087, 5.965], [6.368, 3.982, 8.042], [7.666, 4.291, 5.766], [5.205, 7.166, 12.657], [9.73, 7.758, 7.446], [3.728, 1.435, 11.839], [4.166, 2.169, 8.057], [9.527, 1.062, 15.379], [9.373, 4.705, 7.7], [8.854, 2.592, 12.355], [6.199, 0.866, 17.176], [4.52, 9.4, 13.727], [4.89, 8.663, 6.318], [4.37, 9.736, 15.277], [7.891, 6.459, 14.144], [7.149, 6.152, 9.939], [7.982, 5.082, 15.038], [6.784, 9.204, 10.459], [3.679, 10.112, 8.157], [10.27, 10.38, 7.174], [7.329, 10.371, 9.438], [9.988, 9.17, 8.187], [6.169, 7.696, 6.774], [6.127, 0.39, 8.339], [6.388, 7.675, 9.989], [4.171, 4.379, 11.552], [9.416, 6.224, 5.416], [9.2, 7.764, 5.911], [9.808, 3.082, 9.947], [2.68, 4.398, 10.883], [3.813, 7.88, 13.416], [10.45, 7.936, 11.216], [1.302, 8.452, 10.371], [8.571, 9.499, 8.864], [10.389, 3.931, 8.713], [5.191, 7.382, 11.02], [7.908, 1.177, 10.19], [7.421, 3.754, 10.515], [2.194, 7.075, 10.2], [9.773, 0.925, 17.036], [9.216, 4.729, 6.07], [3.746, 9.859, 6.537], [6.428, 7.874, 8.397], [5.076, 3.48, 5.908], [2.205, 9.547, 5.996], [0.645, 10.102, 5.84], [0.906, 2.618, 6.171], [0.977, 9.071, 8.808], [0.717, 1.18, 5.368], [5.047, 4.654, 10.216], [3.995, 2.358, 6.437], [5.842, 6.102, 6.476], [2.51, 2.918, 6.045], [4.596, 0.791, 8.82], [4.326, 0.91, 10.384], [0.59, 2.769, 7.791], [10.373, 3.712, 5.494], [2.15, 1.657, 11.727], [10.183, 8.895, 5.145], [6.563, 6.309, 13.123], [5.919, 8.773, 13.172], [4.244, 5.62, 12.605], [9.741, 4.666, 21.033], [1.808, 2.739, 16.873], [8.069, 5.126, 17.107], [4.613, 6.03, 19.17], [0.992, 0.531, 21.326], [6.241, 8.44, 22.422], [2.737, 3.193, 22.425], [6.241, 9.914, 21.033], [9.564, 2.63, 15.029], [9.931, 2.022, 18.786], [6.241, 1.941, 20.84], [0.946, 0.712, 19.194], [9.59, 8.84, 17.107], [4.489, 1.897, 22.798], [0.991, 1.902, 22.798], [4.49, 0.722, 19.166], [6.061, 2.088, 18.724], [9.741, 3.195, 22.425], [2.742, 9.916, 21.039], [9.746, 7.536, 18.744], [6.238, 3.192, 22.424], [9.825, 6.173, 17.269], [0.991, 7.15, 22.798], [9.744, 8.444, 22.427], [4.676, 9.992, 17.249], [2.741, 1.944, 20.839], [1.134, 8.475, 18.631], [4.491, 0.53, 21.324], [4.489, 5.778, 21.318], [7.978, 10.05, 17.413], [6.244, 7.19, 20.836], [4.366, 8.477, 18.58], [7.987, 1.897, 22.796], [1.102, 2.923, 15.051], [6.3, 6.207, 17.152], [2.61, 1.872, 18.632], [7.992, 7.147, 22.792], [0.99, 5.783, 21.322], [6.298, 7.487, 18.711], [0.987, 4.344, 22.851], [6.64, 3.72, 17.709], [0.876, 7.37, 13.769], [2.162, 3.78, 13.697], [4.49, 4.338, 22.846], [0.808, 4.679, 17.709], [0.935, 6.059, 19.243], [9.747, 1.946, 20.841], [2.742, 8.442, 22.425], [8.229, 0.149, 15.269], [4.342, 4.96, 15.517], [2.779, 0.308, 17.249], [8.014, 1.034, 19.069], [7.989, 4.339, 22.847], [7.99, 6.098, 19.118], [9.743, 9.916, 21.038], [6.398, 8.855, 17.128], [9.404, 3.664, 17.755], [6.24, 4.664, 21.033], [2.738, 7.184, 18.611], [4.266, 3.112, 18.409], [4.492, 7.145, 22.791], [2.74, 7.193, 20.838], [9.752, 7.196, 20.839], [2.529, 7.734, 16.502], [7.99, 5.778, 21.32], [8.07, 7.765, 14.947], [2.738, 4.666, 21.036], [7.991, 0.528, 21.325], [4.493, 9.587, 22.85], [7.99, 9.588, 22.85], [0.993, 9.592, 22.855], [4.771, 4.834, 17.42], [9.015, 6.324, 12.874], [8.009, 8.704, 19.043], [1.446, 0.103, 12.652], [2.624, 5.945, 14.664], [2.738, 5.409, 17.55], [0.516, 0.616, 14.768], [4.038, 0.25, 12.927], [0.816, 4.801, 15.64], [1.87, 0.626, 10.109], [7.425, 9.273, 14.274], [1.066, 3.256, 19.164], [1.141, 9.427, 16.53], [8.402, 3.466, 13.917], [7.819, 5.472, 11.665], [1.405, 3.337, 12.013]]}, "structure_after_r2SCAN": {"cell_angstrom": [10.5, 10.5, 28.0], "elements": "Si Si Si O O Si O Si O O O O O Si O Si O Si O O O Si O O Si O O O O O Si Si Si O Si Si O Si O O O O Si O Si O O O O O Si Si O O O Si Si O O O Si O O Si O O O O O O O O O O Hf O Hf Hf Hf O O Hf O O O O O O Hf Hf O Hf Hf O O Hf Hf O O Hf Hf Hf O O O Hf O Hf O Hf Hf O O O O O Hf O O Hf O O O O O O O O O O Hf O O O O O Hf O O Hf O O O Hf O O Li Th O O O O Li Li O Th Li Li Li", "tags": "011111111000010101011101111100100011001111100111110000000001000010010111211122221121122112212122121221212111221211121122111121211211222121222221111111111111111", "positions_angstrom": [[6.223, 4.49, 6.514], [6.494, 4.643, 9.546], [8.511, 2.559, 10.822], [4.452, 2.883, 12.099], [1.867, 9.613, 11.198], [1.651, 5.583, 10.447], [0.918, 5.076, 9.12], [-0.04, 6.839, 12.43], [0.639, 5.504, 11.715], [4.187, 0.811, 5.863], [7.568, 8.087, 5.965], [6.368, 3.982, 8.042], [7.666, 4.291, 5.766], [5.16, 7.166, 12.59], [9.73, 7.758, 7.446], [3.7, 1.448, 11.809], [4.166, 2.169, 8.057], [9.489, 1.06, 15.253], [9.373, 4.705, 7.7], [8.841, 2.574, 12.34], [6.167, 0.834, 17.056], [4.5, 9.397, 13.648], [4.89, 8.663, 6.318], [4.371, 9.746, 15.187], [7.85, 6.457, 14.063], [7.136, 6.153, 9.936], [7.934, 5.08, 14.949], [6.788, 9.198, 10.455], [3.679, 10.112, 8.157], [10.27, 10.38, 7.174], [7.326, 10.368, 9.435], [9.988, 9.17, 8.187], [6.169, 7.696, 6.774], [6.127, 0.39, 8.339], [6.378, 7.676, 9.982], [4.148, 4.38, 11.53], [9.416, 6.224, 5.416], [9.2, 7.764, 5.911], [9.81, 3.096, 9.948], [2.677, 4.396, 10.825], [3.786, 7.882, 13.367], [10.394, 7.882, 11.134], [1.269, 8.436, 10.368], [8.571, 9.499, 8.864], [10.389, 3.931, 8.713], [5.133, 7.386, 10.949], [7.913, 1.178, 10.171], [7.428, 3.754, 10.499], [2.188, 7.078, 10.193], [9.761, 0.882, 16.901], [9.216, 4.729, 6.07], [3.746, 9.859, 6.537], [6.428, 7.874, 8.397], [5.076, 3.48, 5.908], [2.205, 9.547, 5.996], [0.645, 10.102, 5.84], [0.906, 2.618, 6.171], [0.977, 9.071, 8.808], [0.717, 1.18, 5.368], [5.047, 4.633, 10.206], [3.995, 2.358, 6.437], [5.842, 6.102, 6.476], [2.51, 2.918, 6.045], [4.596, 0.791, 8.82], [4.332, 0.91, 10.378], [0.59, 2.769, 7.791], [10.373, 3.712, 5.494], [2.124, 1.66, 11.661], [10.183, 8.895, 5.145], [6.527, 6.316, 13.035], [5.885, 8.777, 13.065], [4.208, 5.638, 12.553], [9.708, 4.635, 20.901], [1.772, 2.719, 16.749], [8.03, 5.082, 17.012], [4.56, 5.994, 19.033], [0.959, 0.5, 21.194], [6.208, 8.409, 22.291], [2.704, 3.162, 22.293], [6.208, 9.883, 20.901], [9.515, 2.636, 14.964], [9.9, 1.982, 18.663], [6.207, 1.91, 20.708], [0.917, 0.67, 19.045], [9.552, 8.808, 17.007], [4.456, 1.866, 22.666], [0.958, 1.871, 22.666], [4.465, 0.697, 19.042], [6.03, 2.053, 18.595], [9.708, 3.164, 22.293], [2.709, 9.885, 20.907], [9.704, 7.5, 18.623], [6.205, 3.161, 22.292], [9.78, 6.136, 17.154], [0.958, 7.119, 22.666], [9.711, 8.413, 22.295], [4.646, 9.966, 17.159], [2.708, 1.913, 20.708], [1.095, 8.44, 18.519], [4.457, 0.499, 21.192], [4.455, 5.747, 21.186], [7.935, 10.008, 17.291], [6.211, 7.159, 20.704], [4.335, 8.454, 18.494], [7.954, 1.866, 22.664], [1.066, 2.924, 14.931], [6.268, 6.18, 17.035], [2.584, 1.86, 18.507], [7.959, 7.116, 22.66], [0.957, 5.752, 21.19], [6.25, 7.456, 18.588], [0.954, 4.313, 22.719], [6.598, 3.682, 17.582], [0.86, 7.304, 13.657], [2.144, 3.796, 13.613], [4.456, 4.307, 22.714], [0.764, 4.647, 17.592], [0.909, 6.021, 19.113], [9.714, 1.915, 20.709], [2.708, 8.411, 22.293], [8.2, 0.138, 15.136], [4.341, 4.93, 15.398], [2.769, 0.314, 17.124], [7.986, 0.997, 18.938], [7.956, 4.308, 22.715], [7.955, 6.055, 18.994], [9.71, 9.885, 20.906], [6.356, 8.823, 17.013], [9.367, 3.626, 17.655], [6.207, 4.632, 20.901], [2.704, 7.164, 18.476], [4.233, 3.083, 18.283], [4.459, 7.114, 22.66], [2.706, 7.162, 20.706], [9.718, 7.165, 20.707], [2.54, 7.793, 16.401], [7.956, 5.747, 21.188], [8.045, 7.782, 14.83], [2.704, 4.635, 20.904], [7.957, 0.497, 21.193], [4.46, 9.556, 22.718], [7.956, 9.557, 22.718], [0.96, 9.561, 22.723], [4.745, 4.797, 17.291], [8.978, 6.279, 12.802], [7.96, 8.667, 18.922], [1.349, 0.154, 12.65], [2.584, 5.963, 14.655], [2.69, 5.417, 17.359], [0.484, 0.625, 14.627], [4.007, 0.259, 12.879], [0.762, 4.786, 15.526], [1.828, 0.579, 10.118], [7.431, 9.28, 14.106], [1.034, 3.219, 19.038], [1.087, 9.478, 16.485], [8.325, 3.455, 13.881], [7.777, 5.441, 11.634], [1.397, 3.358, 11.945]]}, "run_times": ["melt and quench of 2 cells with the learned potential PET-MAD, 64 runs (159 atoms): 2,558 to 6,768 s each on 4 vCPUs (AMD EPYC, Intel Xeon).", "r²SCAN relaxation, 128 runs (159 atoms): 116 to 1,027 s each on 16 vCPUs (AMD EPYC, Intel Xeon).", "HSE06 single point, 4 runs (159 atoms): 545 to 753 s each on 16 vCPUs (Intel Xeon)."]}